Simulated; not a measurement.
{"formula": "Cu2PdGe", "space_group": "Fmmm", "property": "Bader charges", "method": {"name": "r²SCAN, with Bader's analysis of the density", "program": "our DFT code", "known_error": "In our tests on over 100 crystals, our DFT code's and VASP's mean charges of an element differed by 0.01 e in the median, and by about 0.3 e at most, in perchlorates, where our DFT code's match a calculation with all the electrons."}, "notes": ["A Bader charge is not an oxidation state: in a salt it's usually smaller, and in an alloy it also counts how the atoms share the space.", "Our own script averages the atoms' charges, and gives any maximum of the density on a bond between two like atoms of a non-metal or metalloid to those atoms.", "Electrons between the atoms, as in an electride, count as an atom's unless the density has a maximum there."], "structure": {"cell": {"a": 6.947, "b": 7.697, "c": 7.948}, "sites": [["Cu", "8f", 0.25, 0.25, 0.25], ["Cu", "8i", 0, 0, 0.225], ["Pd", "8g", 0.2917, 0, 0], ["Ge", "8h", 0, 0.2275, 0]], "relaxed_in": "r²SCAN", "starting_structure": "a calculated one from the Alexandria database"}, "values": {"mean_charges_e": {"Cu": 0.13, "Pd": -0.4, "Ge": 0.15}, "mean_basin_volumes_Å3": {"Cu": 11.6, "Pd": 15.8, "Ge": 14.2}}, "ground_state": {"method": "r²SCAN", "program": "our DFT code", "energy_above_hull_meV_per_atom": 86, "magnetic_order": "none"}, "run_times": {"this_property": ["Our DFT code, r²SCAN single point with Bader charges (8 atoms, 784 k-points): 41 s on 4 vCPUs (Intel Xeon)."]}}